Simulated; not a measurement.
{"formula": "Cd5TeS4", "space_group": "P3m1", "property": "a calculation that gave no result", "of": {"calculation": "an absorption spectrum with spin–orbit coupling", "settings": {"gap": "HSE06", "wavelength": 589, "thickness": 500}}, "method": {"name": "an absorption spectrum with spin–orbit coupling, for the crystal as relaxed in r²SCAN+rVV10", "program": "dft"}, "notes": ["The remaining notes are on the crystal's structure and ground state.", "The ground state's two gaps alone don't show whether spin–orbit coupling has inverted the bands.", "With spin–orbit coupling a gap in r²SCAN+rVV10 is usually too narrow, unless the bands are inverted, so it needn't be nearer the real one than the gap without."], "caution": "The crystal's structure or ground state is in some doubt; see the notes after the results.", "structure": {"cell": {"a": 4.233, "c": 34.508}, "sites": [["Cd", "1a", 0, 0, 0], ["Cd", "1a", 0, 0, 0.1915], ["Cd", "1a", 0, 0, 0.3827], ["Cd", "1a", 0, 0, 0.5739], ["Cd", "1a", 0, 0, 0.7868], ["Cd", "1b", "1/3", "2/3", 0.0959], ["Cd", "1b", "1/3", "2/3", 0.2871], ["Cd", "1b", "1/3", "2/3", 0.4783], ["Cd", "1b", "1/3", "2/3", 0.6689], ["Cd", "1b", "1/3", "2/3", 0.8821], ["Te", "1a", 0, 0, 0.7051], ["Te", "1a", 0, 0, 0.9183], ["S", "1a", 0, 0, 0.1178], ["S", "1a", 0, 0, 0.309], ["S", "1a", 0, 0, 0.5002], ["S", "1b", "1/3", "2/3", 0.0222], ["S", "1b", "1/3", "2/3", 0.2134], ["S", "1b", "1/3", "2/3", 0.4046], ["S", "1b", "1/3", "2/3", 0.5959], ["S", "1b", "1/3", "2/3", 0.809]], "relaxed_in": "r²SCAN+rVV10", "starting_structure": "a calculated one from the Materials Project"}, "ground_state": {"method": "r²SCAN+rVV10", "program": "dft", "energy_above_hull_meV_per_atom": 31, "magnetic_order": "none"}, "notes_on_the_results": {"notes": ["It stopped with an error.", "The remaining notes are on the crystal's structure and ground state.", "Another structure of this formula, one from the Materials Project in space group I-4m2, lies 8 meV per atom below the crystal.", "In r²SCAN+rVV10, a gap as narrow as this crystal's is often half the real one, or less."]}, "run_times": {"this_calculation": ["r²SCAN single point (20 atoms, 36 k-points): 25 s on 4 vCPUs (AMD EPYC).", "r²SCAN single point (20 atoms, 144 k-points): 15 s on 16 vCPUs (AMD EPYC).", "r²SCAN single point with band energies (20 atoms, 64 k-points, bands at 52 k-points): 26 s on 16 vCPUs (AMD EPYC).", "r²SCAN single point with band energies (20 atoms, 64 k-points, bands at 8 k-points): 35 s on 4 vCPUs (AMD EPYC).", "r²SCAN+SOC single point with band energies (20 atoms, 49 k-points, with a search for the band edges over many further k-points): 35 s on 16 vCPUs (AMD EPYC).", "r²SCAN+SOC ground state and band symmetries (20 atoms, 72 k-points): 3.7 min on 16 vCPUs (AMD EPYC).", "r²SCAN+SOC single point with independent-particle optics, stopped by an error, 3 runs (20 atoms, 144 k-points, 1,152-point k-mesh for the optics, 192 empty bands): 32 to 57 min each on 32 vCPUs (AMD EPYC), summing to 2.1 h.", "r²SCAN single point with independent-particle optics (20 atoms, 144 k-points, 1,152-point k-mesh for the optics, 236 bands): 2.9 min on 16 vCPUs (AMD EPYC).", "Together these used 68 vCPU-hours."]}}